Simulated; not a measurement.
{"formula": "MgAs2O4", "space_group": "P4_2/mbc", "property": "orbital make-up of the electronic states", "method": {"name": "r²SCAN, with Löwdin's projections of the states", "program": "our DFT code", "known_error": "In our tests on 61 crystals, our DFT code and VASP agreed within 0.05 eV on a centre and 1 point on a share nine times in ten, but another choice of orbitals often changes a share by 10 to 60% of itself, and typically moves a centre by 0.1 eV, or by 0.3 for an early metal's d and 0.7 for a metal's p."}, "notes": ["Our DFT code projects the states on free atoms' orbitals, made orthogonal by Löwdin's method, and our own script averages over energy, so counts and shares are approximate.", "A shell's centre is the mean energy of the middle 80% of its filled states, over all its element's atoms, and its marks are the means around their 10% and 90% points. Its count includes its share of the bonds, so a formally empty shell has one too.", "What a shell has below the lowest energy that is counted, as in the 2s bands of N, O and F, is left out, so its count can be short.", "Energies are from the valence-band top, and states are counted down to −12 eV, or −17 for As 4s. A shell may have gaps between its marks, so its centre is a mean and needn't be a level. Weight in a distant band can pull a mark far out, and the centre too.", "The shares of the highest filled and the lowest empty state are means over any states that are degenerate with them. Those within 0.3 eV can differ, since a flatter band nearby can outweigh that state.", "The rest of the states lies in shells that aren't named, such as most elements' outer s, or in no orbital, as between the atoms. Most metals' empty p shells aren't projected on, so their neighbours' counts and shares take in part of that weight.", "The remaining notes are on the crystal's structure and ground state.", "The gap in r²SCAN is typically 20 to 30% too narrow, by our tests."], "caution": "The crystal's structure or ground state is in some doubt; see the notes after the results.", "values": {"filled_shells": {"As 4s": {"electrons_per_atom": 1.4, "centre_eV": -7.19, "lower_mark_eV": -10.9, "upper_mark_eV": -0.7}, "As 4p": {"electrons_per_atom": 1.7, "centre_eV": -4.02, "lower_mark_eV": -6.4, "upper_mark_eV": -0.7}, "O 2p": {"electrons_per_atom": 5.1, "centre_eV": -3.44, "lower_mark_eV": -7.2, "upper_mark_eV": -1.3}}, "shares_within_0.3_eV_of_the_valence_band_top_percent": {"O 2p": 56, "As 4p": 21, "As 4s": 20, "the rest": 3}, "shares_within_0.3_eV_of_the_conduction_band_bottom_percent": {"As 4p": 73, "O 2p": 8, "As 4s": 1, "the rest": 18}, "shares_of_the_highest_filled_state_percent": {"O 2p": 57, "As 4p": 21, "As 4s": 20, "the rest": 2}, "shares_of_the_lowest_empty_state_percent": {"As 4p": 77, "O 2p": 5, "the rest": 18}}, "structure": {"cell": {"a": 8.304, "c": 5.684}, "sites": [["Mg", "4d", 0, 0.5, 0.25], ["As", "8h", 0.1709, 0.187, 0], ["O", "8g", 0.1838, 0.6838, 0.25], ["O", "8h", 0.1313, 0.3907, 0]], "relaxed_in": "r²SCAN", "starting_structure": "a calculated one from the Alexandria database"}, "ground_state": {"method": "r²SCAN", "program": "our DFT code", "energy_above_hull_meV_per_atom": 0, "magnetic_order": "none"}, "notes_on_the_results": {"notes": ["The remaining notes are on the crystal's structure and ground state.", "Learned potentials relaxed some other structures of this formula and put them higher, and DFT didn't calculate them, so one may still be lower."]}, "run_times": {"this_property": ["Our DFT code, r²SCAN single point with density of states (28 atoms, 45 k-points, 490-point k-mesh for the density of states): 25 s on 16 vCPUs (AMD EPYC)."]}}